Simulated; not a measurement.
{"formula": "GeSb2Se4", "space_group": "R-3m", "property": "band gap under pressure", "method": {"name": "r²SCAN+rVV10, from cells of slightly less and more volume with the shape and atoms relaxed, at 0 K", "program": "dft", "known_error": "In our tests of r²SCAN on nine mostly stiff crystals without moments, the gap's dE/d ln V was on average 1.0 eV from the measured one and its dE/dP 7 meV per GPa, though a soft crystal's error per GPa can be many times that."}, "notes": ["Its molecules, chains or layers are only weakly bound to one another, so the modulus, and any slope per GPa, is rough.", "The slopes leave out spin–orbit coupling, which can change them."], "caution": "The crystal's structure or ground state is in some doubt; see the notes after the results.", "values": {"gap_slope_with_pressure_meV_per_GPa": -151, "gap_slope_with_log_volume_eV": 5.5, "least_direct_gap_slope_with_log_volume_eV": 5.5, "hydrostatic_bulk_modulus_GPa": 36.5}, "structure": {"cell": {"a": 4.009, "c": 38.682}, "sites": [["Ge", "3a", 0, 0, 0], ["Sb", "6c", 0, 0, 0.4236], ["Se", "6c", 0, 0, 0.1302], ["Se", "6c", 0, 0, 0.2923]], "relaxed_in": "r²SCAN+rVV10", "starting_structure": "a calculated one from the Open Quantum Materials Database"}, "ground_state": {"method": "r²SCAN+rVV10", "program": "dft", "energy_above_hull_meV_per_atom": 30, "band_gap_eV": 0.26, "band_gap_with_spin_orbit_eV": 0.18, "magnetic_order": "none"}, "notes_on_the_results": {"notes": ["With 1% less and more volume (steps of 0.01 in ln V), and the shape and atoms relaxed, the pressure changes by +0.39 and −0.34 GPa, which is a bulk modulus of 36.5 GPa. Each 1% of volume changes a by 0.18% and c by 0.64%.", "The r²SCAN+rVV10 gap changes by −55 meV when squeezed and by +55 meV when stretched, so dE/d ln V is 5.50 eV and dE/dP is −150.7 meV per GPa.", "The gap stays direct, so the least direct gap has nearly the same slope.", "The remaining notes are on the crystal's structure and ground state.", "In r²SCAN+rVV10, a gap as narrow as this crystal's is often half the real one, or less."]}, "run_times": {"this_property": ["r²SCAN+rVV10 relaxation in a fixed cell, 7 runs (7 atoms, 256 k-points): from 4 s (1 step) to 11 s (4 steps) on 16 vCPUs (AMD EPYC), summing to 54 s.", "r²SCAN+rVV10 single point with band energies, 3 runs (7 atoms, 128 k-points, bands at 89 k-points): 12 to 14 s each on 4 vCPUs (AMD EPYC), summing to 39 s.", "Together these used 17 vCPU-minutes."]}}